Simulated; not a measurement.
{"formula": "La4Ni3Pt", "space_group": "Pmm2", "property": "optical response and colour of a metal", "method": {"name": "r²SCAN", "program": "dft", "known_error": "In our tests on 21 metals, its reflectance near 633 nm missed the measured one by 4 percentage points in the median, but by 19 to 28 in copper, TiN and AuAl₂, and in an earlier test by 38 in VN."}, "notes": ["The spectrum is that of independent particles, without local fields or spin–orbit coupling. The free electrons' damping isn't calculated, but taken as 0.1 eV. The transitions between bands are smeared by 0.1 eV, and their lifetimes, which would smooth peaks and dips, are left out.", "A reflectance is a flat surface's at normal incidence, and the colour is that of its mirror reflection in daylight. They and ε are means over polarisations. The film is free-standing and has that mean ε, and the sunlight is AM1.5G. The sphere is far smaller than the wavelength, and a value for a range is a mean over photon energy.", "r²SCAN misplaces the f levels of La, so the transitions from or to them are unreliable.", "The lowest plasmon is taken as the first energy at which ε₁ rises through zero with an ε₂ under 2, or under 5 if that zero is sharp. The strongest peak of energy loss can lie far higher. Over 8 eV ε₁ often grazes zero, so the plasmon can be many eV wide, and another zero could have counted. Its energy hasn't been tested against measurement."], "structure": {"cell": {"a": 3.908, "b": 4.429, "c": 10.83}, "sites": [["La", "1a", 0, 0, 0], ["La", "1b", 0, 0.5, 0.2777], ["La", "1c", 0.5, 0, 0.5012], ["La", "1d", 0.5, 0.5, 0.7637], ["Ni", "1a", 0, 0, 0.7057], ["Ni", "1b", 0, 0.5, 0.5628], ["Ni", "1c", 0.5, 0, 0.2232], ["Pt", "1d", 0.5, 0.5, 0.0548]], "relaxed_in": "r²SCAN", "starting_structure": "a calculated one from the Alexandria database"}, "values": {"unscreened_plasma_energy_of_free_electrons_eV": 4.43, "least_unscreened_plasma_energy_over_polarisations_eV": 3.42, "polarisation_of_plasmon_and_onset": "along b", "lowest_plasmon_eV": 11.67, "interband_onset_eV": null, "reflectance_percent": {"450 nm": 51, "550 nm": 56, "633 nm": 57, "650 nm": 57}, "permittivity_at_633_nm": {"ε1": -2.2, "ε2": 21}, "interband_ε2": {"0.5 eV": 44, "0.75 eV": 27, "1 eV": 20, "1.25 eV": 21, "1.5 eV": 23, "2 eV": 21, "3 eV": 13, "5 eV": 7.0}, "plasmonic_quality_−ε1/ε2_at_633_nm": 0.11, "colour_CIELAB": {"L*": 80, "a*": -1, "b*": 4, "C*": 4}, "sunlight_absorbed_by_an_opaque_piece_percent": 41, "daylight_through_a_10_nm_film_percent": 23, "width_of_hyperbolic_range_eV": 0.0, "absorption_of_a_small_sphere_in_water_um2_per_um3": {"400 to 700 nm": 17, "700 to 1350 nm": 5.8}, "mean_interband_ε2_from_800_to_2500_nm": 25}, "ground_state": {"method": "r²SCAN", "program": "dft", "energy_above_hull_meV_per_atom": 7, "magnetic_order": "none"}, "notes_on_the_results": {"notes": ["The free electrons' plasma energy is 4.43 eV (4.5 along a, 5.2 along b and 3.4 along c). The plasmon is given for light polarised along b, where the crystal conducts best. With the transitions between bands, the lowest plasmon lies at 11.67 eV, where that polarisation's ε₁ rises through zero and ε₂, with the free electrons' part, is 0.83.", "Up to 8 eV, the mean ε₂ of the transitions between bands has a local peak of 24 at 1.6 eV. For light polarised along b, the ε₂ of the transitions between bands is already over 1 at 0.3 eV, the lowest energy that is looked at, so no onset is given. A clear window, in which it stays under 1 just above the plasmon, is looked for only where the plasmon lies under 5 eV.", "At 633 nm, by axis, ε is −5.5 + 22i along a, −3.3 + 18i along b and 2.0 + 25i along c. Depending on the polarisation, it reflects 60% along a, 55% along b and 56% along c, a contrast of 5 points.", "The absorption of a small sphere of it in water has no strong, clear peak between 0.5 and 5 eV, but rises to 77 μm² per μm³ by 5 eV. The sphere's plasmon needs ε₁ near −3.5 and a small ε₂.", "From 1.07 eV to 2.09 eV, ε₁ is negative for one polarisation and positive for another. But to count as hyperbolic it has to be larger in size than ε₂ in both, and no such range is 0.05 eV wide. Within that stretch it comes nearest at 1.25 eV, where ε is 3.5 + 25i along a, −7.0 + 21i along b and 6.6 + 20i along c."]}, "run_times": {"this_property": ["r²SCAN single point with independent-particle optics (8 atoms, 336 k-points, 168-point k-mesh for the optics, 183 bands, k·p interpolation between the k-points): 2.7 min on 4 vCPUs (AMD EPYC)."]}}